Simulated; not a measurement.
{"formula": "Cu2AuAsSe4", "space_group": "I-42m", "property": "relaxed structure and formation energy", "method": {"name": "r²SCAN", "program": "dft", "known_error": "On compounds other than oxides and halides in our tests, it missed measured formation enthalpies by 0.06 eV per atom and volumes by 1.6% on average. Its competing phases and elements may have used any of our builds. Put on one zero, their energies agreed within 0.13 meV per atom in nine of ten, but about one magnetic run in fifty ended in another state."}, "notes": ["A learned potential took the relaxation's first steps, and DFT finished it. No distortion of lower symmetry was looked for, except any that an order of spins or orbitals brings, so the crystal may be unstable against one.", "The values with spin–orbit coupling rest on a further run, with no atom moved. All the others leave it out.", "The hull is built from a list of measured and predicted phases of these elements, in the same method. Most of those were relaxed by a learned potential and then loosely by DFT, which in a few left the potential's cell as it was.", "In our tests the cohesive energies of 22 transition metals missed by 0.4 eV per atom on average, and a compound carries its elements' errors in proportion.", "The states at the Fermi level are averaged over about 0.1 eV.", "Our list of phases has no other structure of this formula, so none was compared.", "r²SCAN puts Cu's and Ag's filled d levels too high, so such a compound's gap is typically 0.6 to 1.1 eV too narrow, and can close."], "values": {"formation_energy_eV_per_atom": -0.107, "energy_above_hull_meV_per_atom": 67, "cohesive_energy_eV_per_atom": 3.13, "band_gap_eV": 0.0, "states_at_fermi_level_per_eV_per_atom": 0.15, "unenhanced_sommerfeld_coefficient_mJ_per_K2_per_mol_of_atoms": 0.35, "density_g_per_cm3": 6.56, "volume_Å3_per_atom": 22.62, "magnetic_order": "none", "formation_energy_with_spin_orbit_eV_per_atom": -0.103, "band_gap_with_spin_orbit_eV": 0.0, "states_at_fermi_level_with_spin_orbit_per_eV_per_atom": 0.14, "dimensions_of_bonding": 3, "is_polar": false, "nearest_neighbours_Å": {"Cu–Se": 2.39, "As–Se": 2.44, "Au–Se": 2.59}, "neighbours": {"Cu": "4 Se at 2.39 Å [CuSe₄ tetrahedron, angles 106 to 116°]", "Au": "4 Se at 2.59 Å [AuSe₄ tetrahedron]", "As": "4 Se at 2.44 Å [AsSe₄ tetrahedron, angles 105 to 111°]", "Se": "2 Cu at 2.39 Å, 1 As at 2.44 Å and 1 Au at 2.59 Å"}, "shortest_distances_of_other_pairs_Å": {"Cu–Au": 3.97}, "lowest_mixture_of_other_formulas": [{"formula": "Cu3AsSe4", "space_group": "I-42m", "share_of_atoms": 0.667, "formation_energy_eV_per_atom": -0.194, "structure_is_from": "the Materials Project"}, {"formula": "AuSe", "space_group": "C2/m", "share_of_atoms": 0.222, "formation_energy_eV_per_atom": -0.132, "structure_is_from": "the Materials Project"}, {"formula": "As2Se3", "space_group": "P2_1/c", "share_of_atoms": 0.069, "formation_energy_eV_per_atom": -0.141, "structure_is_from": "the Materials Project"}, {"formula": "AuAsSe", "space_group": "Pbca", "share_of_atoms": 0.042, "formation_energy_eV_per_atom": -0.132, "structure_is_from": "our own calculations"}], "energy_above_that_mixture_meV_per_atom": 67}, "structure": {"cell": {"a": 5.747, "c": 10.959}, "sites": [["Cu", "4d", 0, 0.5, 0.25], ["Au", "2a", 0, 0, 0], ["As", "2b", 0, 0, 0.5], ["Se", "8i", 0.2389, 0.2389, 0.3653]], "relaxed_in": "r²SCAN", "before_relaxation": {"source": "a calculated one from the Alexandria database", "space_group": "I-42m", "cell": {"a": 5.804, "c": 11.158}, "sites": [["Cu", "4d", 0, 0.5, 0.25], ["Au", "2a", 0, 0, 0], ["As", "2b", 0, 0, 0.5], ["Se", "8i", 0.2414, 0.2414, 0.3648]]}}, "notes_on_the_results": {"notes": ["Through its 4 Se, Cu shares corners with 4 Cu (Cu–Se–Cu 116°), 4 Au and 4 As. Through its 4 Se, Au shares corners with 8 Cu and 4 As. Through its 4 Se, As shares corners with 8 Cu and 4 Au.", "The formation energy is relative to fcc Cu, fcc Au, black As (not its usual form) and trigonal Se.", "No lower state came from starting with parallel spins.", "It has no gap, as the valence and conduction bands overlap, by at least 0.34 eV.", "With spin–orbit coupling it has no gap, as the valence and conduction bands overlap by at least 0.35 eV. Without it there is none, as they overlap by at least 0.34 eV. The two overlaps come from different k-points, so a change in them needn't all be the coupling's."]}, "run_times": {"relaxation_and_ground_state": ["The learned potential PET-MAD, first guess at the structure, which DFT may not use (8 atoms): 16 s on 4 vCPUs (Intel Xeon).", "r²SCAN single point, 5 runs (8 atoms): from 11 s (200 k-points, light settings) to 23 s (600 k-points) on 4 vCPUs (AMD EPYC), summing to 84 s.", "r²SCAN relaxation (8 atoms, 200 k-points, 3 steps): 21 s on 4 vCPUs (AMD EPYC).", "r²SCAN single point with band energies, 3 runs (8 atoms, 245 k-points): from 16 s (bands at 27 k-points) to 29 s (bands at 114 k-points) on 4 vCPUs (AMD EPYC), summing to 63 s.", "r²SCAN single point with band energies (8 atoms, 245 k-points, bands at 393 k-points): 33 s on 16 vCPUs (AMD EPYC).", "r²SCAN single point with density of states (8 atoms, 5×5×5 k-mesh, 10×10×10 k-mesh for the density of states): 22 s on 4 vCPUs (AMD EPYC).", "r²SCAN+SOC single point with density of states (8 atoms, 5×5×5 k-mesh, 10×10×10 k-mesh for the density of states): 69 s on 16 vCPUs (AMD EPYC).", "r²SCAN+SOC single point with band energies (8 atoms, 5×5×5 k-mesh, bands at 11 k-points): 18 s on 16 vCPUs (AMD EPYC).", "Together these used 46 vCPU-minutes."]}}